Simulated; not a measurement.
{"formula": "Ba2Y3Si2O8F5", "space_group": "Pba2", "property": "Pockels effect", "method": {"name": "r²SCAN perturbation theory for χ⁽²⁾, the Raman tensors, the Born charges and the vibrations at Γ, in a clamped cell at 0 K and at low optical frequency", "program": "The DFT code, with our own scripts for combining those by Veithen, Gonze and Ghosez's formula", "known_error": "In our tests on ten bulk crystals with gaps over 1.5 eV in r²SCAN, a main entry was typically 16% from the measured one and 0.6 to 1.3 times it, but three or four times off against films of AlN and GaN, and other entries were rougher."}, "notes": ["r is in Voigt's notation, with x, y and z along a, b and c. Symmetry gives the entries that aren't listed, and all change sign in the inverted crystal.", "Each largest value is over all polarisations of the light and directions of the field. The field's sense, which isn't given, is the one that makes r positive, and its parts' signs follow that.", "A field E changes the refractive index n by −n³rE/2.", "The remaining notes are on the crystal's structure and ground state.", "The gap in r²SCAN is typically 20 to 30% too narrow, by our tests."], "values": {"largest_r_pm_per_V": 1.11, "largest_n3r_pm_per_V": 5.5, "largest_n3r_over_the_permittivity_along_the_field_pm_per_V": 0.51, "of_the_largest_r": {"light_polarised": "at θ = 48° from z and φ = 90° from x", "field": "at θ = 54° from z and φ = 90° from x", "electrons_part_pm_per_V": 0.18, "ions_part_pm_per_V": 0.93, "clamped_permittivity_along_the_field": 11.2}, "of_the_largest_n3r_over_the_permittivity": {"light_polarised": "at θ = 53° from z and φ = 90° from x", "field": "at θ = 36° from z and φ = 90° from x", "refractive_index": 1.706, "r_pm_per_V": 1.06, "electrons_part_pm_per_V": 0.15, "ions_part_pm_per_V": 0.91, "clamped_permittivity_along_the_field": 10.2}, "r_pm_per_V": {"r42": 0.91, "r23": 0.78, "r33": 0.48, "r51": -0.19, "r13": -0.11}, "electrons_parts_pm_per_V": {"r42": 0.26, "r23": 0.25, "r33": -0.44, "r51": -0.07, "r13": -0.07}, "ions_parts_pm_per_V": {"r42": 0.65, "r23": 0.53, "r33": 0.92, "r51": -0.12, "r13": -0.04}, "refractive_indices_for_light_polarised": {"along a": 1.694, "along b": 1.72, "along c": 1.682}}, "structure": {"cell": {"a": 8.874, "b": 12.647, "c": 5.095}, "sites": [["Ba", "4c", 0.1414, 0.2945, 0], ["Y", "2a", 0, 0, 0.0042], ["Y", "4c", 0.1781, 0.5609, 0.444], ["Si", "4c", 0.0766, 0.8429, 0.4386], ["O", "4c", 0.0825, 0.8581, 0.7536], ["O", "4c", 0.0885, 0.1264, 0.3176], ["O", "4c", 0.1222, 0.7259, 0.3339], ["O", "4c", 0.1873, 0.9259, 0.2804], ["F", "2b", 0, 0.5, 0.1551], ["F", "4c", 0.0622, 0.4102, 0.6093], ["F", "4c", 0.2273, 0.0779, 0.8436]], "relaxed_in": "r²SCAN", "starting_structure": "a measured one from the Crystallography Open Database"}, "ground_state": {"method": "r²SCAN", "program": "dft", "energy_above_hull_meV_per_atom": 3, "magnetic_order": "none"}, "notes_on_the_results": {"notes": ["The electrons' response keeps r²SCAN's own gap, which is about 5.6 eV on its k-mesh, though a mesh can miss the band edges. The cell is clamped, as above its acoustic resonances, so the part that a piezoelectric strain adds is left out.", "The product n³r is largest for about the same light and field as r."]}, "run_times": {"this_property": ["r²SCAN DFPT Raman tensors and χ⁽²⁾ with their ground state (40 atoms, 12 k-points, 24-point k-mesh for the density and further k-points of its own for the field's response): 2.0 min on 16 vCPUs (AMD EPYC).", "r²SCAN DFPT Γ-point phonons, permittivity and Born charges with their ground state (40 atoms, 24 k-points, further k-points of its own for the field's response): 5.1 min on 16 vCPUs (AMD EPYC).", "Together these used 1.9 vCPU-hours."]}}